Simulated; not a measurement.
{"formula": "HfTiRh2", "space_group": "Fm-3m", "property": "Bader charges", "method": {"name": "r²SCAN, with Bader's analysis of the density", "program": "our DFT code", "known_error": "In our tests on over 100 crystals, our DFT code's and VASP's mean charges of an element differed by 0.01 e in the median, and by about 0.3 e at most, in perchlorates, where our DFT code's match a calculation with all the electrons."}, "notes": ["A Bader charge is not an oxidation state: in a salt it's usually smaller, and in an alloy it also counts how the atoms share the space.", "Our own script averages the atoms' charges, and gives any maximum of the density on a bond between two like atoms of a non-metal or metalloid to those atoms.", "Electrons between the atoms, as in an electride, count as an atom's unless the density has a maximum there.", "The values leave out spin–orbit coupling."], "values": {"mean_charges_e": {"Hf": 1.63, "Ti": 1.43, "Rh": -1.53}, "mean_basin_volumes_Å3": {"Hf": 12.8, "Ti": 10.0, "Rh": 20.6}}, "structure": {"cell": {"a": 6.354}, "sites": [["Hf", "4a", 0, 0, 0], ["Ti", "4b", 0.5, 0.5, 0.5], ["Rh", "8c", 0.25, 0.25, 0.25]], "relaxed_in": "r²SCAN", "starting_structure": "a calculated one from the Alexandria database"}, "ground_state": {"method": "r²SCAN", "program": "our DFT code", "energy_above_hull_meV_per_atom": 88, "magnetic_order": "none"}, "run_times": {"this_property": ["Our DFT code, r²SCAN single point with Bader charges (4 atoms, 15×15×15 k-mesh): 19 s on 4 vCPUs (Intel Xeon)."]}}